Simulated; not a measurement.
{"material": "amorphous SiO₂/largely crystalline HfO₂ with an oxide layer of 50% Li and 50% Lu", "family": "dipole layers between amorphous silica and largely crystalline hafnia", "design": {"dopant": "Li", "codopant": "Lu", "share": 50}, "added_cations_1e14_per_cm2": {"Li": 3.63, "Lu": 3.63}, "method": "Learned potentials made this structure. NEP89 quenched the two films, and PET-MAD relaxed them, and then, with every mass set to 25 u, melted the middle of the stack at 5000 K, held it at 3200 K for 4.5 ps, cooled it to 1400 K in 9 ps and then to 100 K, and relaxed it. r²SCAN at 500 eV (PAW, Γ point, dipole correction) then relaxed it for up to 12 steps, towards 0.12 eV/Å. Atoms tagged 0 stayed where the potentials put them, and those tagged 2 moved as one body. The undoped stacks' and crystalline oxides' values were calculated beforehand in the DFT code, with the same PAW files. A threshold shift is the vacuum step of a blank, which is the same stack with a layer of HfO₂, less this stack's.", "check_against_measurements": "This method missed its check: for six elements, differences between mean shifts were 0.32 V off, where 0.25 was allowed and predicting no change gives 0.44. That supports a large change's direction, and not its size. The other quantities are unchecked. No measured shift was compared for Li. No measured shift was compared for Lu.", "limits": "There is no silicon channel, gate metal or fixed charge, and the layer was put at the interface by hand. The potentials have no explicit long-range electrostatics. PET-MAD's energies favour large dipoles more than r²SCAN's do, so it probably exaggerates differences between layers. The slab's free faces can set its gap. The melt's height is fixed by an assumed volume for each oxide, which the added thickness mostly repeats.", "note": "This is one small glass. Its step scatters from glass to glass by 0.6 to 1.2 V, depending on the layer, so only the mean of many is a prediction. A state's shares are as the DFT code divides it among the atoms, and another division would give other shares.", "zero_of_the_shifts": "The blank only adds HfO₂ to HfO₂, which should shift nothing, yet its vacuum step lies 0.26 ± 0.05 V from that of the stack with no layer, for an unknown cause. So the zero of these shifts is unsure by about that much, and those from the blank were mostly more negative than the measured ones.", "threshold_shift_of_all_cells_V": {"mean": -0.632, "standard_error": 0.084, "cells": 128, "mean_from_the_stack_with_no_layer": -0.367}, "r2SCAN": {"vacuum_step_hafnia_less_silica_eV": -1.541, "slab_gap_eV": 4.031, "highest_filled_state_shares": {"O": 0.89, "Si": 0.04, "Hf": 0.0, "Lu": 0.07, "Li": 0.0}, "lowest_empty_state_shares": {"O": 0.48, "Si": 0.0, "Hf": 0.51, "Lu": 0.01, "Li": 0.0}, "threshold_shift_V": -0.236, "largest_force_left_eV_per_angstrom": 0.085, "dopants": {"Li": {"effective_coordination_number": 3.2, "oxygen_bond_angstrom": 1.944, "share_of_its_oxygens_on_Si": 0.38, "share_of_its_oxygens_on_Hf": 0.69}, "Lu": {"effective_coordination_number": 4.92, "oxygen_bond_angstrom": 2.183, "share_of_its_oxygens_on_Si": 0.9, "share_of_its_oxygens_on_Hf": 0.52}}, "Si_O_Si_bridges": 38, "oxygens_on_one_Si": 20, "O_O_bonds": 0}, "structure_from_the_learned_potentials": {"cell_angstrom": [10.5, 10.5, 29.0], "elements": "O O Si O Si Si Si O O O O Si O O O O O O O Si O Si O Si O Si Si O O Si O Si O O O O O Si O O Si O Si Si O O Si O O O O Si Si O O O Si O Si O O O O O O O O Si O Si Si O O O O O Hf O O Hf Hf Hf O O Hf O O O O O Hf O O Hf Hf Hf Hf O O O O O Hf O Hf O O O Hf O O O O O O O Hf Hf Hf Hf Hf O Hf Hf O O O O O O Hf O O Hf O O O Hf O O Hf O O O Lu O O Lu O Lu O Lu Li O Li O O O Li Li", "tags": "1010111001001001011010101001001001000011101110100000010011100111011000101121211111112112222112121211112112212112222211111121211111112111122111111111111111111111", "positions_angstrom": [[3.409, 1.015, 10.056], [4.858, 1.587, 7.834], [5.026, 6.845, 9.758], [4.294, 5.002, 6.913], [0.706, 2.252, 13.435], [5.802, 3.46, 14.337], [7.962, 8.461, 15.783], [9.667, 4.363, 6.317], [8.791, 8.791, 8.46], [8.644, 2.796, 10.939], [9.619, 6.216, 7.98], [8.195, 3.984, 6.938], [4.713, 5.779, 10.96], [8.882, 0.385, 5.366], [7.023, 5.058, 6.582], [0.205, 1.695, 11.98], [2.601, 3.229, 6.101], [5.629, 8.124, 13.28], [6.334, 3.776, 10.286], [2.325, 1.642, 6.202], [6.926, 7.204, 15.398], [7.65, 1.052, 6.212], [6.027, 4.27, 12.845], [9.894, 7.629, 8.717], [5.676, 4.743, 15.315], [5.708, 5.776, 7.17], [1.197, 8.036, 6.441], [10.476, 5.906, 12.161], [0.794, 8.129, 8.039], [0.125, 5.529, 6.887], [5.502, 10.465, 11.863], [8.999, 10.402, 8.466], [2.305, 1.253, 7.805], [7.036, 2.613, 15.141], [0.942, 1.291, 5.459], [7.701, 0.554, 7.764], [5.988, 5.991, 8.757], [3.509, 1.893, 8.712], [8.195, 7.301, 12.275], [5.597, 8.135, 10.54], [5.203, 4.245, 11.337], [0.524, 9.231, 5.588], [5.179, 8.929, 11.914], [2.829, 8.979, 13.475], [2.195, 1.628, 13.593], [8.339, 3.732, 8.535], [10.29, 5.266, 13.622], [3.242, 3.494, 8.721], [4.696, 9.592, 7.278], [5.389, 7.23, 6.508], [7.774, 2.646, 6.159], [4.857, 0.524, 6.577], [4.173, 8.086, 7.186], [8.403, 5.391, 10.57], [3.883, 7.493, 8.679], [3.593, 0.827, 5.593], [7.936, 3.931, 10.082], [1.271, 9.169, 13.572], [9.247, 6.554, 11.348], [1.544, 5.079, 7.547], [6.196, 0.616, 5.678], [8.384, 0.754, 12.619], [4.0, 3.282, 11.506], [10.034, 7.487, 10.287], [0.556, 6.672, 5.82], [9.249, 0.43, 9.996], [10.301, 1.772, 14.719], [10.387, 0.167, 5.946], [2.803, 8.039, 6.325], [2.924, 4.26, 7.316], [9.205, 1.341, 11.382], [10.269, 0.291, 7.556], [5.036, 2.735, 20.312], [8.427, 1.039, 20.822], [6.1, 4.504, 21.81], [2.312, 5.597, 17.062], [1.825, 6.25, 22.787], [2.398, 6.566, 20.877], [0.822, 8.17, 17.72], [9.051, 4.446, 18.635], [6.35, 6.168, 17.414], [5.044, 8.708, 15.252], [4.67, 2.332, 14.106], [8.608, 7.97, 20.765], [9.51, 1.001, 22.565], [7.425, 2.946, 19.05], [9.902, 2.566, 18.882], [6.098, 1.003, 21.818], [8.296, 2.751, 22.912], [3.155, 8.002, 22.749], [6.988, 6.256, 21.192], [4.388, 10.237, 16.391], [5.152, 4.631, 17.934], [1.825, 9.747, 22.791], [3.983, 7.989, 20.909], [6.989, 2.752, 21.193], [0.385, 2.191, 16.882], [8.294, 6.245, 22.908], [4.948, 6.257, 20.43], [8.722, 5.033, 13.987], [10.264, 6.2, 18.969], [2.087, 2.993, 15.882], [9.512, 4.502, 22.552], [10.26, 10.086, 18.969], [6.303, 3.02, 17.204], [3.151, 0.999, 22.738], [0.074, 2.743, 21.849], [3.207, 7.91, 14.706], [6.988, 9.753, 21.196], [8.581, 4.485, 20.766], [2.773, 4.693, 19.359], [8.294, 9.747, 22.918], [0.073, 6.249, 21.852], [0.072, 9.747, 21.86], [6.098, 8.003, 21.819], [0.785, 4.496, 23.625], [4.066, 4.436, 20.908], [4.011, 1.013, 20.894], [3.271, 1.312, 15.416], [5.341, 9.979, 18.162], [3.11, 3.779, 17.557], [3.644, 0.452, 18.829], [9.51, 8.002, 22.561], [9.398, 8.195, 18.871], [3.153, 4.503, 22.737], [3.041, 8.193, 18.938], [1.855, 2.39, 18.295], [2.538, 9.838, 20.887], [3.804, 10.213, 14.02], [10.174, 4.066, 16.861], [1.835, 6.49, 18.765], [5.124, 9.686, 20.26], [0.785, 1.002, 23.634], [8.49, 1.009, 18.713], [7.695, 4.638, 17.08], [3.455, 8.783, 11.948], [6.52, 1.051, 17.812], [1.824, 2.748, 22.785], [0.784, 7.996, 23.632], [7.368, 6.199, 19.131], [1.845, 9.914, 18.491], [5.377, 8.017, 17.272], [9.086, 1.11, 16.827], [2.624, 2.637, 20.973], [8.391, 0.74, 14.68], [7.503, 9.641, 19.154], [9.295, 8.971, 15.067], [6.982, 6.206, 13.503], [8.331, 7.885, 17.252], [0.792, 8.167, 15.36], [0.653, 3.88, 13.58], [3.905, 1.34, 12.148], [8.69, 4.075, 15.559], [0.438, 6.228, 14.756], [1.153, 4.835, 15.776], [4.442, 2.419, 16.755], [6.93, 9.712, 15.574], [1.703, 0.244, 16.629], [1.032, 2.692, 19.907], [2.94, 9.686, 9.959]]}, "structure_after_r2SCAN": {"cell_angstrom": [10.5, 10.5, 29.0], "elements": "O O Si O Si Si Si O O O O Si O O O O O O O Si O Si O Si O Si Si O O Si O Si O O O O O Si O O Si O Si Si O O Si O O O O Si Si O O O Si O Si O O O O O O O O Si O Si Si O O O O O Hf O O Hf Hf Hf O O Hf O O O O O Hf O O Hf Hf Hf Hf O O O O O Hf O Hf O O O Hf O O O O O O O Hf Hf Hf Hf Hf O Hf Hf O O O O O O Hf O O Hf O O O Hf O O Hf O O O Lu O O Lu O Lu O Lu Li O Li O O O Li Li", "tags": "1010111001001001011010101001001001000011101110100000010011100111011000101121211111112112222112121211112112212112222211111121211111112111122111111111111111111111", "positions_angstrom": [[3.41, 0.99, 10.038], [4.858, 1.587, 7.834], [5.028, 6.837, 9.748], [4.294, 5.002, 6.913], [0.719, 2.222, 13.377], [5.843, 3.38, 14.255], [7.957, 8.392, 15.681], [9.667, 4.363, 6.317], [8.791, 8.791, 8.46], [8.611, 2.815, 10.959], [9.619, 6.216, 7.98], [8.195, 3.984, 6.938], [4.734, 5.774, 10.963], [8.882, 0.385, 5.366], [7.023, 5.058, 6.582], [0.207, 1.703, 11.92], [2.601, 3.229, 6.101], [5.628, 8.095, 13.218], [6.294, 3.742, 10.22], [2.325, 1.642, 6.202], [6.934, 7.127, 15.305], [7.65, 1.052, 6.212], [6.046, 4.2, 12.776], [9.894, 7.629, 8.717], [5.671, 4.625, 15.267], [5.708, 5.776, 7.17], [1.197, 8.036, 6.441], [10.462, 5.818, 12.074], [0.794, 8.129, 8.039], [0.125, 5.529, 6.887], [5.534, 10.451, 11.815], [8.999, 10.402, 8.466], [2.305, 1.253, 7.805], [7.083, 2.556, 15.061], [0.942, 1.291, 5.459], [7.701, 0.554, 7.764], [5.988, 5.991, 8.757], [3.509, 1.893, 8.712], [8.246, 7.323, 12.29], [5.648, 8.115, 10.504], [5.184, 4.215, 11.291], [0.524, 9.231, 5.588], [5.205, 8.918, 11.858], [2.821, 8.936, 13.382], [2.207, 1.599, 13.528], [8.339, 3.732, 8.535], [10.274, 5.21, 13.548], [3.242, 3.494, 8.721], [4.696, 9.592, 7.278], [5.389, 7.23, 6.508], [7.774, 2.646, 6.159], [4.857, 0.524, 6.577], [4.173, 8.086, 7.186], [8.298, 5.41, 10.584], [3.883, 7.493, 8.679], [3.593, 0.827, 5.593], [7.902, 3.927, 10.069], [1.264, 9.116, 13.468], [9.236, 6.54, 11.321], [1.544, 5.079, 7.547], [6.196, 0.616, 5.678], [8.398, 0.718, 12.568], [3.972, 3.268, 11.477], [10.038, 7.477, 10.282], [0.556, 6.672, 5.82], [9.252, 0.452, 9.975], [10.324, 1.724, 14.653], [10.387, 0.167, 5.946], [2.803, 8.039, 6.325], [2.924, 4.26, 7.316], [9.201, 1.353, 11.349], [10.269, 0.291, 7.556], [5.042, 2.729, 20.205], [8.426, 1.024, 20.719], [6.106, 4.496, 21.704], [2.313, 5.582, 16.952], [1.831, 6.242, 22.68], [2.409, 6.549, 20.775], [0.819, 8.144, 17.614], [9.064, 4.421, 18.528], [6.373, 6.146, 17.33], [5.027, 8.666, 15.18], [4.719, 2.245, 14.035], [8.62, 7.959, 20.659], [9.516, 0.994, 22.458], [7.43, 2.936, 18.944], [9.902, 2.54, 18.792], [6.104, 0.996, 21.711], [8.302, 2.744, 22.805], [3.16, 7.994, 22.642], [6.994, 6.248, 21.085], [4.409, 10.212, 16.303], [5.164, 4.624, 17.851], [1.831, 9.74, 22.684], [3.986, 7.982, 20.806], [6.994, 2.745, 21.086], [0.402, 2.164, 16.803], [8.3, 6.238, 22.801], [4.958, 6.254, 20.321], [8.703, 4.97, 13.886], [10.274, 6.169, 18.866], [2.107, 2.965, 15.8], [9.518, 4.494, 22.445], [10.268, 10.048, 18.892], [6.302, 3.015, 17.101], [3.156, 0.992, 22.631], [0.079, 2.736, 21.742], [3.196, 7.864, 14.614], [6.994, 9.746, 21.089], [8.587, 4.47, 20.664], [2.784, 4.681, 19.255], [8.299, 9.74, 22.811], [0.078, 6.242, 21.745], [0.078, 9.74, 21.754], [6.103, 7.996, 21.712], [0.791, 4.489, 23.518], [4.075, 4.432, 20.806], [4.018, 1.011, 20.786], [3.286, 1.278, 15.351], [5.359, 9.96, 18.065], [3.124, 3.763, 17.46], [3.652, 0.428, 18.731], [9.516, 7.994, 22.454], [9.404, 8.162, 18.763], [3.158, 4.496, 22.63], [3.043, 8.171, 18.832], [1.864, 2.38, 18.215], [2.536, 9.825, 20.783], [3.788, 10.167, 13.944], [10.187, 4.031, 16.759], [1.845, 6.462, 18.654], [5.128, 9.68, 20.168], [0.79, 0.994, 23.527], [8.494, 0.987, 18.611], [7.71, 4.626, 16.981], [3.478, 8.763, 11.862], [6.526, 1.035, 17.723], [1.83, 2.741, 22.678], [0.79, 7.988, 23.526], [7.393, 6.189, 19.039], [1.854, 9.891, 18.404], [5.383, 7.99, 17.181], [9.124, 1.038, 16.749], [2.63, 2.635, 20.874], [8.419, 0.671, 14.621], [7.504, 9.614, 19.052], [9.298, 8.899, 14.976], [6.969, 6.166, 13.388], [8.318, 7.837, 17.16], [0.807, 8.112, 15.279], [0.666, 3.846, 13.546], [3.911, 1.305, 12.11], [8.692, 4.031, 15.47], [0.407, 6.183, 14.679], [1.193, 4.778, 15.648], [4.446, 2.383, 16.691], [6.931, 9.648, 15.482], [1.728, 0.22, 16.547], [1.029, 2.687, 19.817], [2.918, 9.649, 9.947]]}, "run_times": ["melt and quench of 2 cells with the learned potential PET-MAD, 64 runs (160 atoms): 1,886 to 5,383 s each on 4 vCPUs (AMD EPYC, Intel Xeon).", "r²SCAN relaxation, 128 runs (160 atoms): 102 to 1,441 s each on 16 vCPUs (AMD EPYC, Intel Xeon).", "HSE06 single point, 4 runs (160 atoms): 375 to 519 s each on 16 vCPUs (AMD EPYC)."]}